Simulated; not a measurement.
{"formula": "FrCdCmSe3", "space_group": "Cmcm", "property": "refractive index and optical absorption", "method": {"name": "r²SCAN+rVV10 by independent particles, moved to HSE06's gap, without excitons, local fields, phonons or spin–orbit coupling", "program": "dft", "known_error": "We have no test on magnets, and in our tests on 54 other crystals with direct gaps over 1.2 eV, it missed the refractive index measured below the gap by 3% on average."}, "notes": ["In a magnet one shift for all transitions is crude, and those within an ion's own shell, which colour many such crystals, are missing. r²SCAN+rVV10 misplaces the f levels of Cm, so the transitions from or to them are unreliable.", "The onsets share the error of HSE06's gap. We have no test on such magnets, and in our tests on four magnetic dioxides of actinides HSE06 missed the measured gap by 0.3 eV on average.", "The remaining notes are on the crystal's structure and ground state.", "Nearly all the compounds of Cm and Fr from which the hull is built are copies of like elements' compounds, so a missing competing phase is likelier than usual.", "The gap in r²SCAN+rVV10 is typically 20 to 30% too narrow, by our tests.", "With spin–orbit coupling a gap in r²SCAN+rVV10 is usually too narrow, so it needn't be nearer the real one than the gap without.", "r²SCAN+rVV10 can choose the wrong magnetic order, or give one to a crystal that really has none."], "caution": "Some of these results are doubtful; see the notes after them.", "structure": {"cell": {"a": 4.318, "b": 16.114, "c": 11.257}, "sites": [["Fr", "4c", 0, 0.2578, 0.25], ["Cd", "4c", 0, 0.542, 0.25], ["Cm", "4a", 0, 0, 0], ["Se", "4c", 0, 0.9424, 0.25], ["Se", "8f", 0, 0.3798, 0.5476]], "relaxed_in": "r²SCAN+rVV10", "starting_structure": "a guess, made by putting other elements into another crystal's structure, with its cell estimated from like compounds, by learned potentials and a fit to DFT's volumes"}, "values": {"refractive_index_at_long_wavelengths": 2.35, "electronic_permittivity": 5.54, "refractive_index_at_589_nm": 2.51, "refractive_index_at_589_nm_by_polarisation": {"along a": 2.56, "along b": 2.41, "along c": 2.57}, "birefringence_at_long_wavelengths": 0.122, "birefringence_at_589_nm": 0.161, "abbe_number": 10, "onset_of_direct_absorption_at_1_per_μm_eV": 2.95, "onset_above_band_gap_eV": 0.07, "onset_of_direct_absorption_at_10_per_μm_eV": 3.37, "direct_absorption_at_589_nm_per_μm": 0, "efficiency_of_an_ideal_solar_cell_0.5_μm_thick_by_direct_absorption_percent": 5.1}, "ground_state": {"method": "r²SCAN+rVV10", "program": "dft", "energy_above_hull_meV_per_atom": 0, "magnetic_order": "antiferromagnetic"}, "notes_on_the_results": {"notes": ["Every transition is moved up by 0.45 eV, which makes the least direct gap 2.88 eV, as in HSE06. That is also its band gap.", "The transition across r²SCAN+rVV10's least direct gap is allowed: its Kane energy 2|p|²/m is 1.89 eV, as a mean over polarisations (5.7 along a, 0.00 along b and 0.00 along c). Another strong transition lies only 0.06 eV higher, and isn't counted.", "The polarisations' onsets lie close together: their spread, from where one reaches 1 per μm to where all do, is 0.05 eV.", "Up to 10 eV, the mean ε₂, smoothed by 0.1 eV, has peaks of 7.5 at 5.3 eV and 7.4 at 6.2 eV.", "Sunlight (AM1.5G) offers 2.6 mA/cm² above the band gap of 2.88 eV, of which a film 500 nm thick on a mirror, with no reflection at its front, absorbs 2.2. With only the radiative loss of a perfect absorber with that gap, a film's efficiency would be 5.1%.", "Spin–orbit coupling, which is left out, narrows the band gap by an estimated 0.19 eV, and may move the onsets by as much. The Abbe number would be lower, with the edge so near to blue light.", "The remaining notes are on the crystal's structure and ground state.", "The ground state's band edges weren't searched for again with spin–orbit coupling, so its gap with that may be too wide."]}, "run_times": {"this_property": ["HSE06 single point with band energies (24 atoms, 6 k-points, bands at 3 k-points, spin-polarised): 9.6 min on 32 vCPUs (Intel Xeon).", "PBEsol+U single point (24 atoms, 4 k-points, spin-polarised): 41 s on 4 vCPUs (Intel Xeon).", "HSE06 single point (24 atoms, 6 k-points, spin-polarised): 5.1 min on 32 vCPUs (Intel Xeon).", "r²SCAN+rVV10 single point with independent-particle optics, 2 runs (24 atoms, 72 k-points, spin-polarised): 2.8 min (1 k-point for the optics, 95 empty bands) and 2.3 h (183 empty bands, k·p interpolation between the k-points) on 16 vCPUs (Intel Xeon).", "Together these used 45 vCPU-hours."]}}